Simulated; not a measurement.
{"formula": "BeCdGe2P4", "space_group": "I-4", "property": "self-trapping of a carrier as a small polaron", "of": {"carrier": "electron"}, "method": {"name": "r²SCAN supercell at one k-point, searched from several distortions in PBEsol, with the carrier's self-interaction avoided by taking its energy from an orbital of the distorted, neutral cell and its forces from a run with a twentieth of it, and corrected for the cell's size", "program": "VASP 6.6.1, with our DFT code for the permittivities, and pydefect 0.10.1 for the correction", "known_error": "In 34 cases in oxides and halides, of which only three were free holes, it agreed with measurement on whether a carrier traps itself."}, "notes": ["A starting distortion around a single atom was calculated for Ge, and for no other element.", "Only a few of the crystal's bonds and sites were distorted, so a trap elsewhere isn't ruled out.", "The remaining notes are on the crystal's structure and ground state.", "The gap in r²SCAN is typically 20 to 30% too narrow, by our tests."], "structure": {"cell": {"a": 5.444, "c": 10.735}, "sites": [["Be", "2a", 0, 0, 0], ["Cd", "2c", 0, 0.5, 0.25], ["Ge", "2b", 0, 0, 0.5], ["Ge", "2d", 0, 0.5, 0.75], ["P", "8g", 0.2247, 0.2538, 0.8854]], "relaxed_in": "r²SCAN", "starting_structure": "a calculated one from the Open Quantum Materials Database"}, "values": {"trapping_energy_eV": 0.0}, "ground_state": {"method": "r²SCAN", "program": "our DFT code", "energy_above_hull_meV_per_atom": 44, "magnetic_order": "none"}, "notes_on_the_results": {"notes": ["The supercell has 48 atoms, and its images lie 10.1 Å apart. In that cell, at one mean-value k-point, away from Γ, VASP relaxed three starting distortions with PBEsol, in which none bound the electron, and then the likeliest of them with r²SCAN. In r²SCAN, at that k-point, the undistorted cell's lowest empty orbital is 53% on P, 36% on Ge and 9% on Be, counting only what lies within spheres about the atoms, which would miss much of it if it is s-like.", "No self-trapped electron was found. Held on a row of Ge atoms, 6.52 to 7.71 Å apart, that runs right through the supercell and its images, it costs 0.28 eV more than a free electron at the conduction-band bottom, and is on the verge of spreading out. So the trapping energy is given as 0. A large polaron, wider than the cell, isn't ruled out."]}, "run_times": {"this_property": ["Our DFT code, r²SCAN single point (8 atoms, 75 k-points): 9 s on 4 vCPUs (Intel Xeon Platinum 8259CL).", "Our DFT code, r²SCAN DFPT Γ-point phonons, permittivity and Born charges with their ground state (8 atoms, 5×5×5 k-mesh, further k-points of its own for the field's response): 23 s on 16 vCPUs (AMD EPYC).", "pydefect, finite-size charge corrections: 3 s on 4 vCPUs (AMD EPYC)."]}}